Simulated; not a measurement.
{"formula": "Ag2PdCr2S6", "space_group": "C2/m", "property": "infrared spectrum", "method": {"name": "r²SCAN, from the harmonic vibrations at Γ and the Born charges, with those charges from Berry phases, and with the electronic permittivity in HSE06", "program": "dft", "known_error": "In our tests of r²SCAN on 200 measured infrared and Raman lines of 41 crystals, half of the frequencies were within 1.6% and nine in ten within 7%, soft ones worst, but no intensity was compared with a measurement; none of those tests was on a magnet."}, "notes": ["In our tests HSE06's electronic permittivity was 5% below the measured one in MnO, and 7 to 25% below PBEsol+U's in four oxides.", "By symmetry, the optical modes are 7Ag + 8Bg, seen in Raman spectra alone; and 6Au + 9Bu, seen in infrared spectra alone.", "Only a few kinds of bond are examined in naming a mode's motion, so it may also stretch others.", "The lines are at their harmonic, transverse frequencies. Stability away from Γ wasn't calculated. Intensities are areas, averaged over directions and for a mole of the formula as it's written. A relative one has the largest as 100, and is null where symmetry forbids the line. Brackets give the direction of the field that is absorbed. Only the main shares of the kinetic energy are given.", "The remaining notes are on the crystal's structure and ground state.", "r²SCAN can choose the wrong magnetic order, or give one to a crystal that really has none."], "caution": "Some of these results are doubtful; see the notes after them.", "values": {"infrared_active_lines": 15, "strongest_line_cm-1": 333, "its_intensity_km_per_mol": 633, "total_intensity_km_per_mol": 1587, "highest_polar_longitudinal_frequency_cm-1": 395, "lines": [{"frequency_cm-1": 25, "symmetry": "Bg", "relative_intensity": null, "raman_active": true, "kinetic_energy": "Ag 99%"}, {"frequency_cm-1": 44, "symmetry": "Bu (⊥ b)", "relative_intensity": 1, "raman_active": false, "kinetic_energy": "Ag 64%, S 16%"}, {"frequency_cm-1": 50, "symmetry": "Au (∥ b)", "relative_intensity": 0, "raman_active": false, "kinetic_energy": "Ag 65%, S 15%"}, {"frequency_cm-1": 50, "symmetry": "Ag", "relative_intensity": null, "raman_active": true, "kinetic_energy": "Ag 100%"}, {"frequency_cm-1": 120, "symmetry": "Bg", "relative_intensity": null, "raman_active": true, "kinetic_energy": "Ag 81%, S 16%"}, {"frequency_cm-1": 151, "symmetry": "Bu (⊥ b)", "relative_intensity": 6, "raman_active": false, "kinetic_energy": "Pd 43%, S 30%, Ag 23%"}, {"frequency_cm-1": 152, "symmetry": "Bg", "relative_intensity": null, "raman_active": true, "kinetic_energy": "Cr 52%, S 47%"}, {"frequency_cm-1": 164, "symmetry": "Bu (⊥ b)", "relative_intensity": 1, "raman_active": false, "kinetic_energy": "S 38%, Cr 29%, Pd 22%"}, {"frequency_cm-1": 188, "symmetry": "Ag", "relative_intensity": null, "raman_active": true, "kinetic_energy": "Cr 58%, S 42%"}, {"frequency_cm-1": 198, "symmetry": "Au (∥ b)", "relative_intensity": 2, "raman_active": false, "kinetic_energy": "Pd 42%, Cr 30%, S 28%"}, {"frequency_cm-1": 212, "symmetry": "Bu (⊥ b)", "relative_intensity": 5, "raman_active": false, "kinetic_energy": "Cr 39%, Pd 23%, S 21%"}, {"frequency_cm-1": 229, "symmetry": "Bg", "relative_intensity": null, "raman_active": true, "kinetic_energy": "Cr 52%, S 45%"}, {"frequency_cm-1": 254, "symmetry": "Bg", "relative_intensity": null, "raman_active": true, "kinetic_energy": "S 80%, Cr 18%"}, {"frequency_cm-1": 259, "symmetry": "Ag", "relative_intensity": null, "raman_active": true, "kinetic_energy": "S 99%"}, {"frequency_cm-1": 279, "symmetry": "Bg", "relative_intensity": null, "raman_active": true, "kinetic_energy": "S 55%, Cr 45%", "motion": "stretches Cr–S"}, {"frequency_cm-1": 280, "symmetry": "Ag", "relative_intensity": null, "raman_active": true, "kinetic_energy": "S 99%"}, {"frequency_cm-1": 285, "symmetry": "Bu (⊥ b)", "relative_intensity": 15, "raman_active": false, "kinetic_energy": "S 71%, Pd 19%"}, {"frequency_cm-1": 286, "symmetry": "Au (∥ b)", "relative_intensity": 0, "raman_active": false, "kinetic_energy": "S 100%", "motion": "stretches Cr–S"}, {"frequency_cm-1": 293, "symmetry": "Bu (⊥ b)", "relative_intensity": 0, "raman_active": false, "kinetic_energy": "S 75%", "motion": "stretches Cr–S"}, {"frequency_cm-1": 305, "symmetry": "Ag", "relative_intensity": null, "raman_active": true, "kinetic_energy": "S 90%"}, {"frequency_cm-1": 312, "symmetry": "Bu (⊥ b)", "relative_intensity": 22, "raman_active": false, "kinetic_energy": "S 65%, Pd 28%"}, {"frequency_cm-1": 315, "symmetry": "Bg", "relative_intensity": null, "raman_active": true, "kinetic_energy": "S 76%, Cr 21%"}, {"frequency_cm-1": 318, "symmetry": "Au (∥ b)", "relative_intensity": 0, "raman_active": false, "kinetic_energy": "S 79%", "motion": "stretches Cr–S"}, {"frequency_cm-1": 318, "symmetry": "Ag", "relative_intensity": null, "raman_active": true, "kinetic_energy": "S 71%, Cr 29%", "motion": "stretches Cr–S"}, {"frequency_cm-1": 333, "symmetry": "Au (∥ b)", "relative_intensity": 100, "raman_active": false, "kinetic_energy": "S 53%, Cr 34%", "motion": "stretches Cr–S"}, {"frequency_cm-1": 339, "symmetry": "Au (∥ b)", "relative_intensity": 2, "raman_active": false, "kinetic_energy": "S 94%", "motion": "stretches Ag–S"}, {"frequency_cm-1": 346, "symmetry": "Bu (⊥ b)", "relative_intensity": 85, "raman_active": false, "kinetic_energy": "S 54%, Cr 42%", "motion": "stretches Cr–S"}, {"frequency_cm-1": 368, "symmetry": "Bg", "relative_intensity": null, "raman_active": true, "kinetic_energy": "S 80%", "motion": "stretches Ag–S and Cr–S"}, {"frequency_cm-1": 370, "symmetry": "Ag", "relative_intensity": null, "raman_active": true, "kinetic_energy": "S 100%", "motion": "stretches Ag–S"}, {"frequency_cm-1": 392, "symmetry": "Bu (⊥ b)", "relative_intensity": 10, "raman_active": false, "kinetic_energy": "S 68%, Cr 19%", "motion": "stretches Cr–S and Ag–S"}]}, "structure": {"cell": {"a": 6.089, "b": 10.389, "c": 7.16, "beta": 96.99}, "sites": [["Ag", "4g", 0, 0.1507, 0], ["Pd", "2c", 0, 0, 0.5], ["Cr", "4h", 0, 0.3426, 0.5], ["S", "4i", 0.3542, 0, 0.6917], ["S", "8j", 0.1403, 0.1678, 0.3223]], "relaxed_in": "r²SCAN", "starting_structure": "a calculated one from the Alexandria database"}, "ground_state": {"method": "r²SCAN", "program": "dft", "energy_above_hull_meV_per_atom": 52, "magnetic_order": "antiferromagnetic"}, "notes_on_the_results": {"notes": ["The second strongest line, at 346 cm⁻¹, is 85% as strong as the strongest, so a small error could make them change places.", "The Born charges, as means over directions and each element's atoms, are 0.61 for Ag, 1.15 for Pd, 2.14 for Cr and −1.11 for S. A line's dipole needn't follow from the mean Born charges, since their principal values run from 0.41 to 0.99 for Ag, from −0.24 to 1.98 for Pd, from 0.45 to 3.26 for Cr and from −1.79 to −0.41 for S.", "The remaining notes are on the crystal's structure and ground state.", "Without a U, the gap in r²SCAN of a compound with moments on an open d shell can be several times too narrow."]}, "run_times": {"this_property": ["r²SCAN finite-difference Γ-point phonons with their ground state (22 atoms, 60 k-points, spin-polarised): 20 min on 16 vCPUs (Intel Xeon).", "r²SCAN single point with Berry-phase polarisation, 19 runs (22 atoms, 96 k-points, spin-polarised): 23 to 85 s each on 16 vCPUs (Intel Xeon), summing to 21 min.", "HSE06 single point (22 atoms, 24 k-points, spin-polarised): 74 s on 16 vCPUs (Intel Xeon).", "HSE06 DFPT permittivity and Born charges with their ground state (22 atoms, 24 k-points, further k-points of its own for the field's response, spin-polarised): 27 min on 32 vCPUs (Intel Xeon).", "Together these used 26 vCPU-hours."]}}